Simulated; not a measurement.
{"formula": "Ni2TiSn", "space_group": "Fm-3m", "property": "a structure, formation energy and energy above competing phases from up to four learned potentials", "method": {"name": "a look by learned potentials, starting from the crystal as relaxed in r²SCAN", "program": "UPET 0.3.1; MACE 0.3.16; ASE 3.30", "run_in": "the learned potential PET-OMATPES", "as_run": ["Learned potentials relaxed the crystal again, with its symmetry kept, so the structure and all values here come from their relaxations and not from DFT's. They give no moments and no gap. This is PET-OMATPES's structure."], "in_general": "Up to four learned potentials, and not DFT, relax the crystal, its elements and its likeliest competing phases: PET-MAD 1.6 and PET-OMATPES, which learned r²SCAN, and PET-OMat and MACE-MPA-0, which learned PBE. The first that suits it gives the values. None has dispersion or tells magnetic orders apart. For nine in ten dense, nonmagnetic crystals, volume was within 1% of r²SCAN's, and energy above competing phases within 25 meV per atom. ASE relaxes each structure, and our own scripts compare their energies. A gas is taken as a solid, with a fixed correction to r²SCAN's gas in the potentials that learned that functional."}, "notes": ["potential | learned from | space group | volume (Å³ per atom) | formation energy (eV per atom) | height above the lowest mixture (meV per atom)", "Fixed settings of the potentials' relaxations of a crystal and its competing phases, unless a run says otherwise: BFGS moves the atoms and the cell together, in steps of up to 0.15 Å, until the forces are under 0.003 eV/Å or ten energies in a row lie within 0.04 meV per atom. It stops after 300 steps, or fewer in a cell of over 20 atoms, and has then settled only if its energy moved by under 2 meV per atom in the last fifth of those steps."], "caution": "Some of these results are doubtful; see the notes after them.", "structure": {"cell": {"a": 6.067}, "sites": [["Ni", "8c", 0.25, 0.25, 0.25], ["Ti", "4a", 0, 0, 0], ["Sn", "4b", 0.5, 0.5, 0.5]], "relaxed_in": "r²SCAN", "starting_structure": "a measured one from the Crystallography Open Database"}, "values": {"volume_in_a_learned_potential_at_its_own_relaxed_structure_in_Å³_per_atom": 13.96, "formation_energy_in_a_learned_potential_at_its_own_relaxed_structures_in_eV_per_atom": -0.429, "energy_above_competing_phases_in_a_learned_potential_at_its_own_relaxed_structures_in_meV_per_atom": 51}, "notes_on_the_results": {"notes": ["Learned potentials relaxed the crystal again, with its symmetry kept, so the structure and all values here come from their relaxations and not from DFT's. They give no moments and no gap. This is PET-OMATPES's structure.", "Relaxed Ni₂TiSn: space group Fm-3m, 4 atoms in the primitive cell, 13.96 Å³ per atom, 8.44 g/cm³", "{\"group\": \"Fm-3m\", \"cell\": {\"a\": 6.068}, \"sites\": [[\"Ni\", \"8c\", 0.25, 0.25, 0.25], [\"Ti\", \"4a\", 0, 0, 0], [\"Sn\", \"4b\", 0.5, 0.5, 0.5]]}", "Neighbours: Ni has 4 Ti at 2.63 Å, 4 Sn at 2.63 Å and 6 Ni at 3.03 Å. Ti has 8 Ni at 2.63 Å and 6 Sn at 3.03 Å. Sn has 8 Ni at 2.63 Å and 6 Ti at 3.03 Å.", "PET-OMATPES | r²SCAN | Fm-3m | 13.96 | −0.429 | 51", "PET-OMat | PBE | Fm-3m | 14.28 | −0.445 | 27", "MACE-MPA-0 | PBE | Fm-3m | 14.27 | −0.429 | 31", "Each potential's energies are on its own scale. It relaxed the elements too, and the listed phases that were likeliest to compete: 16 compounds of other formulas. In PET-OMATPES the energy above these competing phases is 51 meV per atom, which is the height above the mixture.", "PET-MAD is left out, since it learned from calculations without spin. Given the above, the following numbers count as no result, and can be far off. PET-MAD gave a volume of 13.99 Å³ per atom, a formation energy of −0.499 eV per atom and a height of 46 meV per atom above the lowest mixture.", "In each potential, the lowest mixture is 52% TiNiSn (from the Materials Project, space group F-43m), 31% TiNi₃ (space group P6_3/mmc) and 17% Ni₆Sn₅ (from our own calculations, space group C2/c), by atoms.", "Relaxing the crystal took 3 steps in PET-OMATPES (from PET-OMat's result), 3 steps in PET-OMat and 3 steps in MACE-MPA-0."]}, "run_times": {"this_calculation": ["The learned potentials MACE-MPA-0, PET-MAD, PET-OMat and PET-OMATPES, relaxation in each, 22 runs: from 14 s (4 atoms) to 50 s (56 atoms) on 4 vCPUs, summing to 10 min."]}}